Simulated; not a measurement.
{"formula": "Ba2FeScAsO3", "space_group": "P4/nmm", "property": "band gap and magnetic moments under pressure", "method": {"name": "r²SCAN, from cells of slightly less and more volume with the shape and atoms relaxed, at 0 K", "program": "dft", "known_error": "In our tests of r²SCAN on nine mostly stiff crystals without moments, the gap's dE/d ln V was on average 1.0 eV from the measured one and its dE/dP 7 meV per GPa, though a soft crystal's error per GPa can be many times that, and those tests say nothing of a magnet's slopes."}, "notes": ["The remaining notes are on the crystal's structure and ground state.", "In square sheets of Fe in tetrahedra, r²SCAN gives moments that are too large, and often a gap. Real crystals with such sheets are mostly metals, with smaller moments or, as in FeSe and LiFeAs, no magnetic order.", "r²SCAN can choose the wrong magnetic order, or give one to a crystal that really has none."], "caution": "The crystal's structure or ground state is in some doubt; see the notes after the results.", "values": {"gap_slope_with_pressure_meV_per_GPa": -16.4, "gap_slope_with_log_volume_eV": 1.35, "least_direct_gap_slope_with_log_volume_eV": 1.35, "log_moment_slope_with_log_volume": 0.45, "hydrostatic_bulk_modulus_GPa": 82.5}, "structure": {"origin_choice": 2, "cell": {"a": 4.147, "c": 16.851}, "sites": [["Ba", "2c", 0.25, 0.25, 0.1878], ["Ba", "2c", 0.25, 0.25, 0.4144], ["Fe", "2a", 0.75, 0.25, 0], ["Sc", "2c", 0.25, 0.25, 0.6889], ["As", "2c", 0.25, 0.25, 0.9198], ["O", "2c", 0.25, 0.25, 0.5718], ["O", "4f", 0.75, 0.25, 0.2914]], "relaxed_in": "r²SCAN", "starting_structure": "a calculated one from the Materials Project"}, "ground_state": {"method": "r²SCAN", "program": "dft", "energy_above_hull_meV_per_atom": 0, "band_gap_eV": 0.59, "magnetic_order": "antiferromagnetic"}, "notes_on_the_results": {"notes": ["With 2% less and more volume (steps of 0.02 in ln V), and the shape and atoms relaxed, in the same magnetic order, the pressure changes by +1.73 and −1.57 GPa, which is a bulk modulus of 82.5 GPa. Each 1% of volume changes a by 0.25% and c by 0.49%.", "The r²SCAN gap changes by −28 meV when squeezed and by +27 meV when stretched, so dE/d ln V is 1.35 eV and dE/dP is −16.4 meV per GPa.", "The least direct gap changes by −28 meV when squeezed and by +26 meV when stretched, so its dE/d ln V is 1.35 eV and its dE/dP is −16.3 meV per GPa.", "The integral of the spin density's size, which is 0.41 μB per atom, changes by −0.93% when squeezed and by +0.88% when stretched, so d ln m/d ln V is 0.45.", "The remaining notes are on the crystal's structure and ground state.", "In its magnetic order, a distortion strains the crystal by up to 0.5%, which is averaged out in the structure that is given."]}, "run_times": {"this_property": ["r²SCAN relaxation in a fixed cell, 6 runs (32 atoms, 80 k-points, spin-polarised): from 64 s (1 step) to 8.8 min (5 steps) on 16 vCPUs (Intel Xeon), summing to 18 min.", "r²SCAN single point with band energies, 3 runs (32 atoms, 80 k-points, bands at 39 k-points, spin-polarised): 78 to 88 s each on 16 vCPUs (Intel Xeon), summing to 4.2 min.", "Together these used 5.8 vCPU-hours."]}}